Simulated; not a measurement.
{"material": "amorphous Sb₂₉Ge₂₀Te₄₄Se₇", "family": "infrared chalcogenide glasses", "design": {"base": "Te", "second": "Se", "second_percent": 7, "third": "Sb", "third_percent": 29, "fourth": "Ge", "fourth_percent": 20}, "nominal_atomic_percent": {"Ge": 20.0, "Sb": 29.0, "Se": 7.0, "Te": 44.0}, "method": "One cell of this glass, which learned potentials quenched from the melt and DFT then relaxed. One cell's values scatter about the glass's. The melts were cooled under a load, which was chosen to bring six trial glasses near their measured densities. So fast a quench leaves more disorder than a real glass has, and the composition may really crystallise or unmix. VASP then calculated the cells in r²SCAN+rVV10 at one k-point, without spin. A cell counts as relaxed if no force is over 0.15 eV/Å. A learned potential proposes how the ions follow a strain or a field, and directions in which it slides are pinned. That can leave one cell's modulus a fifth too high. The moduli are Voigt's averages, an upper bound. Neighbours are counted within 0.4 Å of the sum of their covalent radii but not across four-membered rings, and their means are over the atoms. The mean bond length averages each kind of bond's median. The formation energy is from the elements' crystals and molecules, whose runs had their own cutoff and k-meshes, with no correction. The electrons' responses are plain r²SCAN's. The spectrum is of independent electrons on a finer mesh, with the empty bands raised by HSE06's shift. Tauc's line is fitted where α is 100,000 to 400,000 per cm. The index is at 1550 nm, from that spectrum alone. The index leaves out the defects' absorption, below the Tauc gap or under 0.25 eV in r²SCAN. A nearly gapless cell's index can be a fifth from the others'.", "check_against_measurements": {"summary": "Against measurements on chalcogenide films and glasses, this method's mean error, and its root-mean-square error in a change, were: density 3% low and 4% (32 cases, and 1 with no value); Young's modulus 14% low and 20% (32 cases); index 7% high and 11% (18 cases); dielectric constant κ 4% high and 24% (8 cases, and 2 with no value); Tauc gap 22% low and 29% (27 cases). Over amorphous materials of all sorts, they were 1% high and 2% for 50 bond lengths, and 1% high and 13% for 53 coordination numbers. Between like materials the Tauc gap did no better than predicting no change. There were too few cases to judge dielectric constant κ. No formation energy or thermal conductivity was compared.", "properties": {"density": {"bar": "met", "least_change_taken_as_resolved": "10%"}, "Young's modulus": {"bar": "missed, with an error in a change of 20%, against a bar of 13% and 44% for predicting no change", "least_change_taken_as_resolved": "22%"}, "refractive index": {"bar": "missed, with an error in a change of 11%, against a bar of 3.5% and 22% for predicting no change", "least_change_taken_as_resolved": "13%"}, "mean bond length": {"bar": "missed, with an error in a change of 2.7% among films, against a bar of 2% and 22% for predicting no change", "least_change_taken_as_resolved": "4%"}, "mean coordination number": {"bar": "missed, with an error in a change of 13% (15% among films), against a bar of 10% and 69% for predicting no change", "least_change_taken_as_resolved": "17%"}}, "failed": {"Tauc gap, between like materials": "an error in a change of 29%, against a bar of 9% and 24% for predicting no change"}}, "atoms_in_the_cell": {"Ge": 20, "Sb": 28, "Se": 7, "Te": 43}, "density_g_per_cm3": 5.934, "youngs_modulus_gpa": 31.1, "mean_coordination": 2.939, "mean_bond_length_angstrom": 2.833, "formation_energy_ev_per_atom": 0.004, "refractive_index": 5.423, "bulk_modulus_gpa": 22.593, "shear_modulus_gpa": 12.239, "hse06_gap_between_levels_at_gamma_ev": 0.391, "failures": ["It gave no response to a field. Its gap in r²SCAN is under 0.25 eV, which is too narrow for a finite field."], "structure_from_the_learned_potential": {"cubic_cell_side_angstrom": 14.456, "positions_angstrom": {"Ge": [[13.143, 3.609, 6.114], [3.492, 3.13, 1.382], [0.154, 3.227, 9.049], [5.606, 7.099, 7.423], [0.794, 4.141, 4.66], [7.98, 7.104, 12.587], [5.601, 7.371, 4.905], [3.586, 6.038, 8.589], [0.35, 10.407, 12.28], [10.947, 13.143, 10.969], [0.39, 2.021, 12.608], [3.367, 9.72, 0.195], [12.492, 2.276, 10.138], [3.619, 11.058, 6.477], [4.17, 5.151, 12.934], [11.49, 11.404, 7.601], [6.865, 8.481, 1.507], [10.174, 1.22, 7.265], [2.159, 5.355, 6.409], [13.077, 11.891, 3.871]], "Sb": [[6.684, 12.486, 13.87], [5.563, 14.29, 8.637], [7.249, 4.06, 2.736], [10.774, 5.998, 1.779], [6.804, 3.229, 6.589], [11.603, 1.597, 14.323], [12.666, 7.748, 5.536], [6.84, 4.294, 10.263], [7.887, 0.808, 14.129], [0.221, 4.337, 0.624], [2.563, 8.863, 7.568], [11.14, 12.157, 1.024], [3.568, 6.132, 1.903], [0.451, 0.404, 2.105], [0.612, 13.733, 6.671], [5.624, 12.058, 3.396], [6.322, 10.667, 6.223], [9.863, 0.205, 1.729], [2.08, 12.339, 12.881], [7.909, 13.021, 7.04], [14.113, 8.564, 9.01], [7.124, 14.44, 4.364], [3.608, 1.824, 10.107], [11.476, 9.154, 12.439], [9.264, 9.813, 4.627], [4.085, 11.102, 11.133], [2.708, 12.856, 4.676], [10.249, 6.443, 9.73]], "Se": [[13.567, 9.699, 14.145], [1.912, 7.593, 5.45], [13.272, 2.608, 1.993], [14.303, 5.285, 7.713], [9.082, 8.564, 10.822], [4.683, 3.75, 8.556], [5.547, 13.267, 11.63]], "Te": [[1.028, 14.337, 10.986], [8.034, 7.148, 3.811], [9.792, 0.948, 11.912], [7.963, 1.68, 8.902], [11.047, 3.594, 8.306], [9.771, 11.527, 13.045], [10.281, 12.535, 5.354], [1.687, 8.47, 11.038], [12.877, 6.696, 10.869], [8.932, 2.587, 4.734], [1.09, 11.66, 2.643], [6.338, 9.292, 8.66], [4.369, 12.952, 1.06], [5.556, 2.54, 12.226], [9.058, 11.871, 9.496], [10.616, 8.779, 7.274], [4.802, 4.857, 4.663], [5.335, 6.72, 11.045], [11.363, 5.268, 4.969], [3.045, 12.509, 8.603], [1.813, 1.976, 7.421], [5.716, 9.556, 13.358], [2.471, 1.257, 14.212], [7.896, 5.756, 7.569], [9.355, 3.73, 0.773], [2.332, 7.172, 13.993], [9.373, 4.828, 11.918], [0.531, 6.084, 2.853], [4.895, 0.727, 5.969], [12.522, 5.727, 14.023], [9.599, 8.12, 0.185], [8.031, 11.048, 2.183], [4.282, 8.903, 2.792], [13.301, 0.235, 4.625], [13.23, 13.62, 14.192], [13.979, 10.907, 6.228], [1.659, 3.993, 11.123], [13.058, 10.937, 10.288], [5.8, 1.696, 1.988], [11.728, 9.097, 3.208], [6.076, 5.779, 0.405], [12.29, 0.028, 8.64], [2.334, 2.236, 3.651]]}}, "structure_relaxed_by_dft": {"cubic_cell_side_angstrom": 14.504, "positions_angstrom": {"Ge": [[13.168, 3.569, 6.149], [3.428, 3.235, 1.199], [0.118, 3.207, 9.006], [5.766, 7.081, 7.421], [0.782, 4.195, 4.677], [7.991, 7.21, 12.645], [5.678, 7.309, 4.893], [3.726, 6.08, 8.593], [0.319, 10.389, 12.326], [10.907, 13.122, 10.997], [0.29, 1.963, 12.616], [3.5, 10.345, 0.335], [12.482, 2.281, 10.22], [3.72, 11.156, 6.529], [3.988, 5.163, 13.048], [11.544, 11.396, 7.515], [6.826, 8.523, 1.476], [10.177, 1.303, 7.346], [2.197, 5.283, 6.488], [13.126, 11.886, 3.836]], "Sb": [[6.775, 12.549, 13.898], [5.554, 14.407, 8.617], [7.265, 4.08, 2.788], [10.996, 5.927, 1.735], [6.821, 3.201, 6.638], [11.836, 1.617, 14.274], [12.724, 7.657, 5.469], [6.861, 4.341, 10.33], [7.982, 0.83, 14.176], [0.461, 4.551, 0.575], [2.618, 8.97, 7.694], [11.133, 12.213, 1.051], [3.499, 6.232, 1.945], [0.459, 0.474, 2.109], [0.588, 13.78, 6.646], [5.695, 11.965, 3.496], [6.475, 10.747, 6.317], [10.012, 0.319, 1.687], [2.009, 12.37, 12.898], [7.957, 13.121, 7.187], [14.192, 8.589, 9.044], [7.116, 0.067, 4.136], [3.657, 1.838, 10.303], [11.487, 9.118, 12.551], [9.336, 9.907, 4.61], [4.057, 11.184, 11.157], [2.724, 12.941, 4.684], [10.322, 6.495, 9.753]], "Se": [[13.618, 9.654, 14.213], [2.211, 7.577, 5.588], [13.385, 2.621, 1.888], [14.347, 5.319, 7.719], [9.126, 8.609, 10.853], [4.672, 3.714, 8.607], [5.59, 13.33, 11.667]], "Te": [[0.787, 14.254, 11.03], [8.066, 7.174, 3.763], [9.853, 0.958, 11.904], [7.972, 1.73, 9.009], [11.058, 3.648, 8.395], [9.745, 11.519, 13.133], [10.293, 12.613, 5.307], [1.755, 8.522, 11.053], [12.958, 6.777, 10.933], [8.99, 2.525, 4.808], [1.143, 11.568, 2.748], [6.156, 9.332, 8.744], [4.401, 12.906, 1.126], [5.624, 2.61, 12.288], [8.933, 11.821, 9.51], [10.695, 8.768, 7.2], [4.825, 4.79, 4.648], [5.142, 6.71, 11.032], [11.292, 5.233, 5.055], [3.059, 12.593, 8.678], [1.853, 1.935, 7.428], [5.664, 9.613, 13.42], [2.46, 1.242, 14.157], [8.016, 5.753, 7.583], [9.444, 3.706, 0.875], [2.172, 7.113, 14.1], [9.385, 4.918, 11.958], [0.42, 6.181, 2.9], [4.902, 0.824, 5.935], [12.57, 5.464, 13.921], [9.613, 8.05, 0.266], [8.064, 11.077, 2.118], [4.286, 8.969, 2.876], [13.357, 0.232, 4.582], [13.262, 13.574, 14.239], [13.982, 10.905, 6.205], [1.62, 3.95, 11.133], [13.039, 10.904, 10.371], [5.845, 1.677, 1.985], [11.759, 9.088, 3.203], [5.991, 5.798, 0.418], [12.289, 0.035, 8.73], [2.338, 2.329, 3.57]]}}, "run_times": ["melt and quench on a learned NEP in LAMMPS, and an anneal on PET-MAD-S 1.6, 6 runs (98 to 102 atoms): 990 to 1,263 s each on 4 vCPUs (AMD EPYC).", "r²SCAN+rVV10 relaxation in VASP, 6 runs (98 to 102 atoms): 643 to 1,740 s each on 16 vCPUs (AMD EPYC, Intel Xeon).", "r²SCAN response to a field in VASP, 3 runs (98 to 102 atoms): 2,286 to 9,237 s each on 16 vCPUs (AMD EPYC, Intel Xeon).", "r²SCAN+rVV10 force constants in VASP, 2 runs (98 to 102 atoms): 533 to 894 s each on 16 vCPUs (AMD EPYC).", "r²SCAN+rVV10 elastic constants in VASP, 6 runs (98 to 102 atoms): 803 to 2,516 s each on 16 vCPUs (AMD EPYC, Intel Xeon).", "HSE06 levels in VASP, 4 runs (98 to 102 atoms): 222 to 278 s each on 16 vCPUs (AMD EPYC, Intel Xeon).", "r²SCAN optical spectrum in VASP, 4 runs (98 to 102 atoms): 455 to 559 s each on 16 vCPUs (AMD EPYC, Intel Xeon).", "r²SCAN response to a field in VASP, with no result: 77 s on 16 vCPUs (AMD EPYC)."]}